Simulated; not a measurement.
{"title": "First ligand exchange, on α-cristobalite SiO₂(101) with 4.9 single silanols per nm²: SiMeCl₃ binds at O–H and loses Cl as HCl, helped by one NH₃ from the gas, which leaves bound to the hydrogen halide", "sort": "first ligand exchange", "process": "Steps of this sort occur in a precursor's half-cycle of atomic layer deposition. These molecules and this surface are one of many combinations that were calculated for comparison, and need not be a working process.", "equation": "O–H* + SiMeCl₃ + NH₃ → O–SiMeCl₂* + NH₃·HCl", "notation": "A star marks what is bound to the surface. Me is methyl. Energies from the gas include the helping molecule's own adsorption.", "surface": "α-cristobalite SiO₂(101) with 4.9 single silanols per nm²", "molecules": ["SiMeCl₃, trichloro(methyl)silane", "NH₃, ammonia"], "series": [{"series": "on α-cristobalite SiO₂(101) with 4.9 single silanols per nm²: a precursor of Si binds at O–H and loses Cl as HCl, helped by one NH₃ from the gas, which leaves bound to the hydrogen halide", "what_changes": "the rest of the precursor", "here": "SiMeCl₃"}, {"series": "on α-cristobalite SiO₂(101) with 4.9 single silanols per nm²: SiMeCl₃ binds at O–H and loses Cl as HCl, with or without a helper, whose own adsorption counts in energies from the gas", "what_changes": "the helping molecule", "here": "one NH₃ from the gas, which leaves bound to the hydrogen halide"}], "method": {"slab": "The slab was cut from the bulk crystal, with two sheets of tetrahedra. Its lowest layers are held at the bulk's places, and their cut bonds are capped with H. Its top was annealed with the learned potential PET-MAD-S 1.6, and r²SCAN+rVV10 then chose among several forms. The cell has r²SCAN+rVV10's own lattice constants. For this record DFT relaxed all but the 40 held atoms of the slab's 112 (Si₃₂H₁₆O₆₄), in a periodic cell of 12.86 by 12.86 Å at 99° (1.63 nm²) that is 25 Å high. Any DFT that went into making the slab beforehand, as for its lattice constants, was done in our DFT code, another plane-wave PAW code.", "dft": "Plane-wave PAW DFT in VASP 6.6.1, with a cutoff of 500 eV, the Γ point alone, Gaussian smearing of 0.01 eV and a dipole correction. Each gas is one molecule in a box, at the same cutoff. The PAW datasets are VASP's C_GW_new, Cl_h, H_GW, N_GW_new, O_GW_new and Si, whose projectors are applied in real space on slabs. Structures were converged on r²SCAN+rVV10's own forces, to 0.03 eV/Å unless a doubt says otherwise, by our optimiser, in which a learned potential only chooses the next point. Each energy is then a single point from a fresh start, with its total moment held at a whole number. Where a closed shell on a slab had orbitals that polarise easily, or a narrow gap, a start with opposed moments was tried too, and a triplet if that won, if the gap was narrow or, in r²SCAN+rVV10, if one atom had filled and empty levels close together. A molecule with a small gap was tried at other total moments. Other methods began from r²SCAN+rVV10's moments, and on a slab kept an open shell's total. The lowest state is given, and that search can miss a lower one. The values in HSE06-D3(BJ), rev-vdW-DF2 and RPBE are such single points on r²SCAN+rVV10's structures, and not those methods' own minima or saddles. RPBE has no dispersion term, so can put a state that dispersion binds, as it does a large adsorbed molecule, far too high. Short launches in RPBE start each run, seed its spins, and print the charges of r²SCAN+rVV10's orbitals, which they then hold still. Their energies and forces, of which VASP can warn, aren't used.", "search": "Paths were searched with the potential PET-MAD (PET-MAD-S 1.6, learned from r²SCAN without spin), with D3(BJ) added. From 4 choices of reacting atoms it relaxed 288 poses with the bonds half made, tried to climb from 33 of them to saddles, and drove the bonds from 20 other starts, and found 31 paths, repeats included. A second learned potential made 188 further searches for saddles and relaxed 200 poses of the adsorbed gas. 9 of the lowest paths were then tried in DFT. The record gives one that runs downhill from the gas if there is one, and otherwise the lowest, preferring those without side reactions. Each saddle has a negative curvature in DFT, and was followed down on both sides. A lower path, or another reaction altogether, may exist. Any barrier between the gas and the path's start wasn't searched for in DFT.", "clusters": "A value “on a cluster” is the slab's in HSE06-D3(BJ), plus the named method's less HSE06-D3(BJ)'s on CH10Cl3NOSi2, which is cut from each structure around the reacting atoms, with H on its 3 cut bonds. A gas is its own cluster. Those runs are PySCF's, all-electron and scalar-relativistic (X2C), with density fitting and no counterpoise correction. The functionals are in x2c-TZVPPall with added diffuse functions, and the VV10 and rVV10 terms are evaluated on densities that were converged without them. CCSD(T) is on restricted Hartree–Fock orbitals in x2c-TZVPPall, with a frozen core, and without the empty natural orbitals that MP2 and HSE06 hardly fill. MP2 adds those orbitals and the step to x2c-QZVPPall with diffuse functions, without extrapolating. Whatever the cluster leaves out, such as most of a molecule's binding by dispersion, stays the hybrid's. As a test of the cut, the change from r²SCAN+rVV10 to HSE06-D3(BJ) in the barrier differs by 0.06 eV between cluster and slab, or 13% of that value. In six other cases, ωB97M-V's values on a cluster lay a mean 0.07 eV (6%) from its values on the whole slab in our DFT code, mostly binding more, and 0.19 eV (25%) for one adsorption.", "zero_point_terms": "They are harmonic, from the vibrations of 15 atoms at and around the reacting bonds, with all the others held. Each is for r²SCAN+rVV10's own states, and needn't suit a method whose value is between others. DFT's are from central differences of 0.03 Å, which soften the turning of an X–H, so that a free H₂'s or HF's reads up to about 200i cm⁻¹. "}, "known_errors": ["This sort of step missed our check against measurements. Against 4 measured apparent activation energies, of silanes with silica's OH and of water with Al–CH₃, with zero-point terms added, r²SCAN+rVV10 was off by 0.27 eV on average (31% of their mean size), and too low in 2. On the same structures the error was 0.26 eV (30%) in HSE06-D3(BJ), 0.28 eV (33%) in rev-vdW-DF2, 0.48 eV (56%) in RPBE. Of 5 differences over 0.3 eV between those cases, r²SCAN+rVV10 had the right sign in 3, and was off by 0.45 eV (55%) on average. One reference was measured in supercritical CO₂, and one is our slope through two measured rates. No barrier of a metal precursor, or on a nitride, was checked. As a rough test of energies, one molecule's ligand exchanges in r²SCAN+rVV10 released this share of a whole cycle's measured heat, which includes the film's condensation: 72% for Al₂O₃. These checks, and any counts of repeated searches, are from calculations in our DFT code, another code. On our DFT code's structures for 81 cases, VASP's barriers and energies differed from that code's by a mean 0.016 eV in r²SCAN+rVV10 (1.4% of their mean size), by 0.009 eV or less in HSE06-D3(BJ) and RPBE (under 1%), and by 0.031 eV in rev-vdW-DF2 (3%). In the 38 quickest of 64 cases that were repeated whole, r²SCAN+rVV10's values differed by a median 0.013 eV (1%). But three of those searches ended with another path or site, and had values up to fourfold, or 1.5 eV, apart.", "In 97 random steps of this kind, searched with one potential, a second search with twice the tries found a path more than 0.1 eV lower, or one with no barrier, in 16, where barriers averaged 0.9 eV. Three slower ones hadn't ended, and neither search can find a mechanism that wasn't among its routes.", "In our DFT code, a finer k-mesh moved barriers and reaction energies by under 0.01 eV on average (under 1%), and by 0.17 eV at most.", "Energies are electronic ones, extrapolated to no smearing, with no zero-point, thermal or entropy terms and no spin–orbit coupling. They hold for this slab and coverage, and the slab's size wasn't varied for this case."], "reacting_bonds": {"site_and_mechanism": "at an OH bonded to one Si, with that group's own hydrogen, with NH₃ taking the proton", "bonds_to_form": ["Si113–O105"], "bonds_to_break": ["O105–H109", "Si113–Cl118"], "pairs_that_the_search_drew_together": ["H109–N121", "H109–Cl118"]}, "outcome": "Two saddles were found on the path. The path's largest rise is from the path's end to the products apart.", "values": [{"quantity": "barrier", "definition": "The energy of saddle 1 less that of the adsorbed complex. It's the path's largest rise from a minimum to a later saddle. The path itself starts 0.18 eV above the latter, and no barrier between those two was calculated. In RPBE, another of the path's saddles or minima gives a larger value, which is the one given.", "eV": {"r²SCAN+rVV10": 0.48, "CCSD(T) on a cluster": 0.52, "HSE06-D3(BJ)": 0.51, "rev-vdW-DF2": 0.45, "RPBE": 0.79, "ωB97M-V on a cluster": 0.45}, "agreement": "The slab's 3 methods with dispersion span 0.06 eV, or 12% of r²SCAN+rVV10's value.", "zero_point_term_to_add_eV": {"r²SCAN+rVV10": 0.05}}, {"quantity": "saddle's energy from the gas", "definition": "The energy of saddle 1 less that of the reactants apart. It's negative where the saddle lies below the gas's level. In RPBE, another of the path's saddles or minima gives a larger value, which is the one given.", "eV": {"r²SCAN+rVV10": -0.77, "CCSD(T) on a cluster": -0.65, "HSE06-D3(BJ)": -0.8, "rev-vdW-DF2": -0.74, "RPBE": 0.56, "ωB97M-V on a cluster": -0.75}, "agreement": "The slab's 3 methods with dispersion agree on the sign, and span 0.06 eV, or 8% of r²SCAN+rVV10's value. RPBE, without dispersion, has the opposite sign to r²SCAN+rVV10.", "zero_point_term_to_add_eV": {"r²SCAN+rVV10": 0.14}}, {"quantity": "reverse barrier", "definition": "The energy of saddle 1 less that of the path's end. It's the largest such rise on the way back from the path's end. In RPBE, another of the path's saddles or minima gives a larger value, which is the one given.", "eV": {"r²SCAN+rVV10": 1.36, "CCSD(T) on a cluster": 1.45, "HSE06-D3(BJ)": 1.37, "rev-vdW-DF2": 1.2, "RPBE": 1.16, "ωB97M-V on a cluster": 1.43}, "agreement": "The slab's 3 methods with dispersion span 0.17 eV, or 13% of r²SCAN+rVV10's value.", "zero_point_term_to_add_eV": {"r²SCAN+rVV10": -0.05}}, {"quantity": "largest rise", "definition": "Each method's own largest rise from one state to a later one, between the reactants and the products, among the states that it calculated. In r²SCAN+rVV10 it's from the path's end to the products apart.", "eV": {"r²SCAN+rVV10": 1.28, "CCSD(T) on a cluster": 1.23, "HSE06-D3(BJ)": 1.24, "rev-vdW-DF2": 1.17, "RPBE": 0.79, "ωB97M-V on a cluster": 1.31}, "agreement": "The slab's 3 methods with dispersion span 0.11 eV, or 9% of r²SCAN+rVV10's value.", "zero_point_term_to_add_eV": {"r²SCAN+rVV10": -0.21}}, {"quantity": "adsorption energy", "definition": "The energy of the adsorbed complex less that of the reactants apart. It's negative where the gas binds, before it reacts. Only places near the reacting sites were searched.", "eV": {"r²SCAN+rVV10": -1.25, "CCSD(T) on a cluster": -1.17, "HSE06-D3(BJ)": -1.3, "rev-vdW-DF2": -1.2, "RPBE": -0.24, "ωB97M-V on a cluster": -1.2}, "agreement": "The slab's 3 methods with dispersion agree on the sign, and span 0.10 eV, or 8% of r²SCAN+rVV10's value. RPBE, without dispersion, has the same sign as r²SCAN+rVV10.", "zero_point_term_to_add_eV": {"r²SCAN+rVV10": 0.09}}, {"quantity": "reaction energy", "definition": "The energy of the products apart less that of the reactants apart. It's negative where the step releases energy. The surface after was relaxed from this path's end, and may not be in its lowest form.", "eV": {"r²SCAN+rVV10": -0.85, "CCSD(T) on a cluster": -0.88, "HSE06-D3(BJ)": -0.93, "rev-vdW-DF2": -0.78, "RPBE": -0.41, "ωB97M-V on a cluster": -0.87}, "agreement": "The slab's 3 methods with dispersion agree on the sign, and span 0.15 eV, or 18% of r²SCAN+rVV10's value. RPBE, without dispersion, has the same sign as r²SCAN+rVV10.", "zero_point_term_to_add_eV": {"r²SCAN+rVV10": -0.01}}, {"quantity": "reaction energy to the lowest product found", "definition": "The same equation's energy, to the lowest product of a separate search over sites and conformers, which a learned potential proposed and DFT relaxed. No path to that product was calculated. This case's series take this value. Its route or site, before it relaxed: at an OH bonded to one Si, with that group's own hydrogen, with NH₃ taking the proton.", "eV": {"r²SCAN+rVV10": -1.01, "HSE06-D3(BJ)": -1.09, "rev-vdW-DF2": -0.92, "RPBE": -0.42}, "agreement": "The slab's 3 methods with dispersion agree on the sign, and span 0.17 eV, or 17% of r²SCAN+rVV10's value. RPBE, without dispersion, has the same sign as r²SCAN+rVV10."}, {"quantity": "reaction energy before anything leaves", "definition": "The energy of the path's end less that of the reactants apart.", "eV": {"r²SCAN+rVV10": -2.13, "CCSD(T) on a cluster": -2.11, "HSE06-D3(BJ)": -2.17, "rev-vdW-DF2": -1.95, "RPBE": -0.61, "ωB97M-V on a cluster": -2.18}, "agreement": "The slab's 3 methods with dispersion agree on the sign, and span 0.22 eV, or 10% of r²SCAN+rVV10's value. RPBE, without dispersion, has the same sign as r²SCAN+rVV10.", "zero_point_term_to_add_eV": {"r²SCAN+rVV10": 0.19}}, {"quantity": "desorption energy of what leaves", "definition": "The energy of the products apart less that of the path's end. It includes the surface's relaxation afterwards, and no barrier to it was searched for.", "eV": {"r²SCAN+rVV10": 1.28, "CCSD(T) on a cluster": 1.23, "HSE06-D3(BJ)": 1.24, "rev-vdW-DF2": 1.17, "RPBE": 0.2, "ωB97M-V on a cluster": 1.31}, "agreement": "The slab's 3 methods with dispersion agree on the sign, and span 0.11 eV, or 9% of r²SCAN+rVV10's value. RPBE, without dispersion, has the same sign as r²SCAN+rVV10.", "zero_point_term_to_add_eV": {"r²SCAN+rVV10": -0.21}}], "rate_constants": {"about": "log₁₀ of rates in s⁻¹ over one saddle at one site, by harmonic transition-state theory. Each takes its method's energies, and r²SCAN+rVV10's quantum vibrations of the atoms that the zero-point terms cover, with those under 50 cm⁻¹ raised to that. The spread is that of the methods with dispersion. It isn't the whole error, since tunnelling, other paths, anharmonic motion and the other atoms' entropy are left out. None is given where a barrier is too low for the theory, or from a molecule that the method binds by under 3kT. They haven't been checked against measurements, and aren't rates of growth or etching.", "tables": [{"of": "From the adsorbed complex over saddle 1. The molecule can desorb instead, so this doesn't rank gases by how readily they react. Another stretch of the step rises by more than this barrier, so the whole step can be slower.", "rates": [{"celsius": 100, "log10_per_second": {"r²SCAN+rVV10": 3.7, "CCSD(T) on a cluster": 3.1, "HSE06-D3(BJ)": 3.3, "rev-vdW-DF2": 4.0, "RPBE": -0.2, "ωB97M-V on a cluster": 4.1}, "spread_in_decades": 1.0}, {"celsius": 200, "log10_per_second": {"r²SCAN+rVV10": 5.1, "CCSD(T) on a cluster": 4.6, "HSE06-D3(BJ)": 4.8, "rev-vdW-DF2": 5.4, "RPBE": 2.0, "ωB97M-V on a cluster": 5.4}, "spread_in_decades": 0.8}, {"celsius": 300, "log10_per_second": {"r²SCAN+rVV10": 6.0, "CCSD(T) on a cluster": 5.6, "HSE06-D3(BJ)": 5.8, "rev-vdW-DF2": 6.2, "RPBE": 3.4, "ωB97M-V on a cluster": 6.2}, "spread_in_decades": 0.6}, {"celsius": 400, "log10_per_second": {"r²SCAN+rVV10": 6.6, "CCSD(T) on a cluster": 6.3, "HSE06-D3(BJ)": 6.4, "rev-vdW-DF2": 6.8, "RPBE": null, "ωB97M-V on a cluster": 6.8}, "spread_in_decades": 0.5}]}, {"of": "Backwards from the path's end over saddle 1. The molecule can desorb instead, so this doesn't rank gases by how readily they react.", "rates": [{"celsius": 100, "log10_per_second": {"r²SCAN+rVV10": -5.4, "CCSD(T) on a cluster": -6.7, "HSE06-D3(BJ)": -5.6, "rev-vdW-DF2": -3.3, "RPBE": null, "ωB97M-V on a cluster": -6.4}, "spread_in_decades": 3.4}, {"celsius": 200, "log10_per_second": {"r²SCAN+rVV10": -1.7, "CCSD(T) on a cluster": -2.7, "HSE06-D3(BJ)": -1.9, "rev-vdW-DF2": -0.1, "RPBE": null, "ωB97M-V on a cluster": -2.5}, "spread_in_decades": 2.6}, {"celsius": 300, "log10_per_second": {"r²SCAN+rVV10": 0.7, "CCSD(T) on a cluster": -0.1, "HSE06-D3(BJ)": 0.6, "rev-vdW-DF2": 2.1, "RPBE": null, "ωB97M-V on a cluster": 0.1}, "spread_in_decades": 2.2}, {"celsius": 400, "log10_per_second": {"r²SCAN+rVV10": 2.4, "CCSD(T) on a cluster": 1.7, "HSE06-D3(BJ)": 2.3, "rev-vdW-DF2": 3.6, "RPBE": null, "ωB97M-V on a cluster": 1.9}, "spread_in_decades": 1.9}]}]}, "notes": ["Where two minima follow each other on the path, the saddle between them wasn't located. They can differ in conformation or in bonding.", "HSE06-D3(BJ)'s exact exchange is on VASP's coarser grid (PRECFOCK = Fast). "], "states": {"about": "All of these are r²SCAN+rVV10's, unless a key names another method. An atom's number is its place in the cell, and a bonded neighbour is any atom within about 1.3 times the sum of the covalent radii, which at a saddle can be a mere contact. Energies count from the surface before the step, with any arriving gas far away. An imaginary wavenumber is from DFT's curvature along a direction that the optimiser's model gave, so its size is roughly a lower limit. Stiff vibrations are the harmonic ones above 1300 cm⁻¹, of the atoms around the reacting bonds alone. A slab's gap and edges are those of the whole thin slab at its k-points, surface states and underside included, so they aren't the material's own. Where a molecule has no bound empty level, its LUMO is a state of its box. The dipole is the whole cell's, and is positive where its positive end is on top. Bader's charges are from VASP's smooth valence density, in basins that critic2 found, and in tests lay up to 0.23 e from those of our DFT code (about 6% of Si's, and 10% of H's). ", "in_order": [{"state": "the surface before the step", "is": "a minimum", "lengths_Å": {"O105–H109": 0.96}, "stiff_vibrations_per_cm": [3772], "bonded_neighbours_Å": {"O105": "H109 0.96, Si81 1.63", "H109": "O105 0.96"}, "bader_charges_e": {"O105": -1.47, "H109": 0.68}, "gap_eV": {"r²SCAN+rVV10": 6.71, "HSE06-D3(BJ)": 7.75}, "band_edges_from_the_vacuum_eV": {"r²SCAN+rVV10": {"highest_filled": -8.31, "lowest_empty": -1.59}, "HSE06-D3(BJ)": {"highest_filled": -9.19, "lowest_empty": -1.44}}, "dipole_e_Å": -0.1}, {"state": "the first arriving gas", "is": "a molecule of SiCH₃Cl₃", "lengths_Å": {"Si113–Cl118": 2.04}, "stiff_vibrations_per_cm": [1437, 1438, 3035, 3127, 3128], "bonded_neighbours_Å": {"Si113": "C114 1.84, Cl119 2.04, Cl120 2.04, Cl118 2.04", "Cl118": "Si113 2.04"}, "bader_charges_e": {"Si113": 2.86, "Cl118": -0.75}, "homo_lumo_gap_eV": {"r²SCAN+rVV10": 7.51, "HSE06-D3(BJ)": 8.06}}, {"state": "the second arriving gas", "is": "a molecule of NH₃", "stiff_vibrations_per_cm": [1663, 1665, 3449, 3570, 3574], "bonded_neighbours_Å": {"N121": "H123 1.01, H122 1.01, H124 1.01"}, "bader_charges_e": {"N121": -1.23}, "homo_lumo_gap_eV": {"r²SCAN+rVV10": 6.21, "HSE06-D3(BJ)": 6.75}}, {"state": "the adsorbed complex", "is": "a minimum off the path, the lowest that was found with the gas whole, which may lie at another site", "energy_eV": -1.25, "lengths_Å": {"Si113–Cl118": 2.05, "N121–H109": 1.58, "N121–O105": 2.62}, "bonded_neighbours_Å": {"O105": "H109 1.04, Si81 1.61", "H109": "O105 1.04", "Si113": "C114 1.83, Cl119 2.04, Cl120 2.05, Cl118 2.05", "Cl118": "Si113 2.05", "N121": "H122 1.02, H124 1.02, H123 1.02"}, "bader_charges_e": {"O105": -1.52, "H109": 0.66, "Si113": 2.84, "Cl118": -0.75, "N121": -1.31, "sum over the atoms from the gas": 0.1}, "gap_eV": {"r²SCAN+rVV10": 6.29, "HSE06-D3(BJ)": 7.26}, "dipole_e_Å": -0.03}, {"state": "the path's start", "is": "a minimum", "energy_eV": -1.08, "lengths_Å": {"Si113–O105": 3.4, "O105–H109": 1.04, "Si113–Cl118": 2.05, "H109–N121": 1.56, "H109–Cl118": 3.24}}, {"state": "saddle 1", "is": "a saddle", "energy_eV": -0.77, "lengths_Å": {"Si113–O105": 2.32, "O105–H109": 1.41, "Si113–Cl118": 2.09, "H109–N121": 1.13, "H109–Cl118": 2.76}, "angles_deg": {"H109–O105–Si113": 107, "Cl118–Si113–O105": 83}, "bonded_neighbours_Å": {"O105": "Si81 1.59", "H109": "N121 1.13", "Si113": "C114 1.85, Cl119 2.07, Cl118 2.09, Cl120 2.12", "Cl118": "Si113 2.09", "N121": "H122 1.01, H123 1.02, H124 1.03, H109 1.13"}, "bader_charges_e": {"O105": -1.53, "H109": 0.6, "Si113": 2.81, "Cl118": -0.75, "N121": -1.36}, "gap_eV": {"r²SCAN+rVV10": 5.44, "HSE06-D3(BJ)": 6.27}, "dipole_e_Å": -0.23}, {"state": "intermediate 1", "is": "a minimum", "energy_eV": -1.05, "lengths_Å": {"Si113–O105": 1.86, "O105–H109": 1.61, "Si113–Cl118": 2.11, "H109–N121": 1.07, "H109–Cl118": 2.68}}, {"state": "intermediate 2", "is": "a minimum", "energy_eV": -0.97, "lengths_Å": {"Si113–O105": 1.83, "O105–H109": 1.66, "Si113–Cl118": 2.18, "H109–N121": 1.06, "H109–Cl118": 2.72}}, {"state": "saddle 2", "is": "a saddle", "energy_eV": -0.95, "lengths_Å": {"Si113–O105": 1.8, "O105–H109": 1.68, "Si113–Cl118": 2.27, "H109–N121": 1.05, "H109–Cl118": 2.73}, "angles_deg": {"H109–O105–Si113": 107, "Cl118–Si113–O105": 83}, "bonded_neighbours_Å": {"O105": "Si81 1.61, Si113 1.80", "H109": "N121 1.05", "Si113": "O105 1.80, C114 1.87, Cl119 2.10, Cl120 2.18, Cl118 2.27", "Cl118": "Si113 2.27", "N121": "H122 1.02, H123 1.03, H124 1.04, H109 1.05"}, "bader_charges_e": {"O105": -1.61, "H109": 0.58, "Si113": 2.86, "Cl118": -0.74, "N121": -1.38}, "gap_eV": {"r²SCAN+rVV10": 4.91, "HSE06-D3(BJ)": 5.69}, "dipole_e_Å": -0.37}, {"state": "the path's end", "is": "a minimum", "energy_eV": -2.13, "lengths_Å": {"Si113–O105": 1.64, "O105–H109": 2.53, "Si113–Cl118": 3.78, "H109–N121": 1.05, "H109–Cl118": 2.14}, "bonded_neighbours_Å": {"O105": "Si81 1.63, Si113 1.64", "H109": "N121 1.05", "Si113": "O105 1.64, C114 1.84, Cl119 2.04, Cl120 2.06", "Cl118": "none", "N121": "H122 1.02, H124 1.03, H123 1.03, H109 1.05"}, "bader_charges_e": {"O105": -1.62, "H109": 0.57, "Si113": 2.95, "Cl118": -0.75, "N121": -1.33}, "gap_eV": {"r²SCAN+rVV10": 5.0, "HSE06-D3(BJ)": 5.73}, "dipole_e_Å": -0.1}, {"state": "the surface after the step", "is": "a minimum", "lengths_Å": {"Si113–O105": 1.62}, "stiff_vibrations_per_cm": [1433, 1439, 3024, 3109, 3125], "bonded_neighbours_Å": {"O105": "Si81 1.62, Si113 1.62", "Si113": "O105 1.62, C114 1.83, Cl120 2.04, Cl119 2.05"}, "bader_charges_e": {"O105": -1.63, "Si113": 2.96}, "gap_eV": {"r²SCAN+rVV10": 6.59, "HSE06-D3(BJ)": 7.5}, "band_edges_from_the_vacuum_eV": {"r²SCAN+rVV10": {"highest_filled": -8.11, "lowest_empty": -1.53}, "HSE06-D3(BJ)": {"highest_filled": -8.91, "lowest_empty": -1.41}}, "dipole_e_Å": -0.03}, {"state": "the leaving gas", "is": "a molecule of NH₄Cl", "lengths_Å": {"H109–N121": 1.58, "H109–Cl118": 1.38}, "stiff_vibrations_per_cm": [1652, 1654, 1725, 3453, 3581, 3582], "bonded_neighbours_Å": {"H109": "Cl118 1.38", "Cl118": "H109 1.38", "N121": "H123 1.01, H124 1.01, H122 1.01"}, "bader_charges_e": {"H109": 0.42, "Cl118": -0.55, "N121": -1.21}, "homo_lumo_gap_eV": {"r²SCAN+rVV10": 6.27, "HSE06-D3(BJ)": 6.6}}]}, "structures": {"about": "Positions in Å of the reacting groups and the atoms that hold them, with the vacuum along +z. The slab is periodic in its plane, so two bonded atoms may be printed a cell apart. The minima and saddles are r²SCAN+rVV10's."}, "run_times": ["search for the step's paths with the learned potential PET-MAD and D3(BJ) (124 atoms): 4,316 s on 16 vCPUs (Intel Xeon).", "first guesses at the step's saddles with the learned potential PET-MAD and D3(BJ) (124 atoms): 546 s on 16 vCPUs (AMD EPYC).", "searches for saddles and their ends with a learned potential, and not DFT, 3 runs (124 atoms): 32 to 307 s each on one shared H100.", "relaxations with a learned potential, and not DFT, 2 runs (118 to 124 atoms): 38 s each on one shared H100.", "checks of the proposed structures with the learned potential PET-MAD and D3(BJ), 2 runs (124 atoms): 76 to 290 s each on 8 vCPUs (AMD EPYC).", "search for the lowest product with the learned potential PET-MAD and D3(BJ) (124 atoms): 505 s on 16 vCPUs (AMD EPYC).", "single points of a molecule or a capped cluster in HSE06-D3(BJ), ωB97M-V, r²SCAN+rVV10, in a triple-zeta basis, in PySCF, 9 runs (4 to 18 atoms): 7 to 138 s each on 8 vCPUs (AMD EPYC, Intel Xeon).", "CCSD(T) of a molecule or a capped cluster in a triple-zeta basis, with MP2 in a quadruple-zeta one, in PySCF, 5 runs (4 to 12 atoms): 7 to 124 s each on 8 vCPUs (AMD EPYC, Intel Xeon).", "CCSD(T) of a molecule or a capped cluster in a triple-zeta basis, with MP2 in a quadruple-zeta one, in PySCF, 4 runs (18 atoms): 410 to 505 s each on 16 vCPUs (AMD EPYC, Intel Xeon)."]}